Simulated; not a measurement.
{"formula": "Co6GaAl5", "space_group": "Cmmm", "property": "surface energy and work function", "of": {"face": "(0 2 1)", "termination": "half a plane of Ga, with Co at 0.34 Å beneath it as cut"}, "method": {"name": "r²SCAN on a slab", "program": "dft", "known_error": "In our r²SCAN tests on four faces of Fe and Ni, work functions were 0.25 to 1.0 eV too low, and Fe's mean surface energy matched measurement; other magnets' are untested."}, "notes": ["The slab was started in the crystal's magnetic order, and no other was tried at the face.", "The surface stress is rough: in our test on one face of a metal, it went from 0.8 to 1.9 N/m with the mesh and the thickness.", "The moments are sizes, for each element's outermost atoms, however deep those lie. Each is within a sphere whose radius is about 0.4 of its atom's shortest bond, so a change in that bond at the face changes the value by that alone.", "The cut leaves half of one plane on each side, and a face that ends in a whole plane can have very different values.", "The cut breaks 30.0 Co–Al (2.46 to 2.47 Å), 21.0 Co–Co (2.81 to 2.89 Å), 12.0 Al–Al (2.81 to 2.89 Å), 12.0 Co–Ga (2.46 Å) and 6.0 Ga–Al (2.81 to 2.82 Å) bonds per nm², for the two new faces together.", "The slab is bare and stoichiometric. A learned potential (PET-OMat) chose its cut and starting positions, from which r²SCAN relaxed it. A reconstruction may have been missed, and no other thickness was tried.", "The remaining notes are on the crystal's structure and ground state.", "r²SCAN can give a metal moments that are too large, or that the real one lacks, and can choose the wrong order."], "caution": "The crystal's structure or ground state is in some doubt; see the notes after the results.", "values": {"surface_energy_J_per_m2": 2.64, "work_function_eV": 4.49, "tensile_surface_stress_averaged_over_directions_N_per_m": 1.5, "outer_atoms_move_out_from_slab_middle_A": {"Ga": -0.06}, "moment_within_spheres_of_topmost_atoms_μB": {"Co": 1.68}, "their_moment_within_spheres_in_the_crystal_μB": {"Co": 0.62}}, "structure": {"cell": {"a": 4.032, "b": 12.099, "c": 5.622}, "sites": [["Co", "4k", 0, 0, 0.2498], ["Co", "8n", 0, 0.3334, 0.2501], ["Ga", "2b", 0.5, 0, 0], ["Al", "2c", 0.5, 0, 0.5], ["Al", "4i", 0, 0.1678, 0], ["Al", "4j", 0, 0.1669, 0.5]], "relaxed_in": "r²SCAN", "starting_structure": "a calculated one from the Alexandria database", "slab": {"atoms": 72, "thickness_A": 12.4, "surface_cell": {"a": 8.06, "b": 8.46, "gamma": 102.6}}}, "ground_state": {"method": "r²SCAN", "program": "dft", "energy_above_hull_meV_per_atom": 0, "magnetic_order": "antiferromagnetic"}, "notes_on_the_results": {"notes": ["Another cut of this face gives 2.62 J/m², as the mean of its two sides.", "Another cut of this face gives 2.6 J/m², as the mean of its two sides.", "The remaining notes are on the crystal's structure and ground state.", "In its magnetic order, a distortion strains the crystal by up to 1.5%, which is averaged out in the structure that is given."]}, "run_times": {"this_property": ["The learned potential PET-OMat, first guess at the structure, which DFT may not use (24 atoms): 8 s on 4 vCPUs (AMD EPYC).", "The learned potential PET-OMat, screening and relaxations of candidate slabs, 4 runs: from 43 s (at most 96 atoms, 1 face) to 2.8 min (at most 96 atoms, 10 faces) on 16 vCPUs, summing to 5.8 min.", "r²SCAN relaxation in a fixed cell, 6 runs (spin-polarised, cell with vacuum, 5 steps): from 92 s (48 atoms, 35 k-points) to 18 min (72 atoms, 25 k-points) on 16 vCPUs (Intel Xeon), summing to 46 min.", "r²SCAN single point, 9 runs (spin-polarised): from 46 s (24 atoms, 770 k-points) to 16 min (72 atoms, 49 k-points, cell with vacuum) on 16 vCPUs, summing to 62 min.", "Together these used 30 vCPU-hours.", "These runs were for 6 cuts of its faces together."]}}